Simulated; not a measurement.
{"formula": "Pd2TiIn", "space_group": "Fm-3m", "property": "relaxed structure and ground state", "method": {"name": "r²SCAN+rVV10", "program": "dft", "in_general": "The crystal is relaxed with density functional theory in a plane-wave PAW code, using r²SCAN+rVV10, with spin. That is r²SCAN, a meta-GGA functional, with the nonlocal rVV10 term for dispersion forces. DFT starts from a learned potential's guess (PET-MAD or PET-OMat) where that lies near the starting structure, and from the starting structure too where the guess goes far. A few collinear magnetic orders are tried wherever a moment survives, and the relaxation keeps the starting symmetry unless such an order lowers it. All this is at 0 K, for perfectly ordered crystals, without zero-point energy, spin–orbit coupling or a Hubbard U."}, "structure": {"cell": {"a": 6.376}, "sites": [["Pd", "8c", 0.25, 0.25, 0.25], ["Ti", "4a", 0, 0, 0], ["In", "4b", 0.5, 0.5, 0.5]], "relaxed_in": "r²SCAN+rVV10", "starting_structure": "a calculated one from the Materials Cloud three-dimensional crystals database, as copied in the data set Massive Atomic Diversity", "before_relaxation": {"space_group": "Fm-3m", "cell": {"a": 6.359}, "sites": [["Pd", "8c", 0.25, 0.25, 0.25], ["Ti", "4a", 0, 0, 0], ["In", "4b", 0.5, 0.5, 0.5]]}}, "values": {"volume_Å3_per_atom": 16.2, "density_g_per_cm3": 9.62, "formation_energy_eV_per_atom": -0.631, "cohesive_energy_eV_per_atom": 4.74, "band_gap_eV": 0.0, "magnetic_order": "none"}, "notes_on_the_results": {"notes": ["Relaxed Pd₂TiIn: space group Fm-3m, 4 atoms in the primitive cell, 16.20 Å³ per atom, 9.62 g/cm³", "Neighbours: Pd has 4 Ti at 2.76 Å, 4 In at 2.76 Å and 6 Pd at 3.19 Å. Ti has 8 Pd at 2.76 Å and 6 In at 3.19 Å. In has 8 Pd at 2.76 Å and 6 Ti at 3.19 Å.", "Formation energy: −0.631 eV per atom, from fcc Pd (space group Fm-3m, ferromagnetic in r²SCAN+rVV10, unlike the real metal; the moments lower it by about 10 meV per atom), ω-Ti (space group P6/mmm, lower in r²SCAN+rVV10 than its usual form) and fcc In (space group Fm-3m).", "Magnetism: no moments. No lower state came from starting with parallel or opposed spins. The first, coarse run had moments, which died in the relaxation.", "Band gap (r²SCAN+rVV10): none, so it is a metal. The density of states at the Fermi level, averaged over about 0.1 eV, is 0.83 per eV per atom."]}, "run_times": {"this_calculation": ["r²SCAN+rVV10 single point, 7 runs: from 4 s (4 atoms, 5×5×5 k-mesh, spin-polarised) to 11 s (8 atoms, 256 k-points, spin-polarised, light settings) on 4 vCPUs (AMD EPYC), summing to 46 s.", "r²SCAN+rVV10 relaxation, 2 runs (4 atoms, 8×8×8 k-mesh, spin-polarised, 4 steps): 10 to 14 s each on 4 vCPUs.", "r²SCAN+rVV10 relaxation (4 atoms, 15×15×15 k-mesh, 4 steps): 5 s on 16 vCPUs (AMD EPYC).", "r²SCAN+rVV10 single point with band energies (4 atoms, 9×9×9 k-mesh, bands at 132 k-points): 6 s on 4 vCPUs (AMD EPYC).", "Together these used 6.4 vCPU-minutes."]}}